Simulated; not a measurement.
{"formula": "Pd5CuZn6", "space_group": "Cmmm", "property": "optical response and colour of a metal", "method": {"name": "r²SCAN", "program": "dft", "known_error": "In our tests on 21 metals, its reflectance near 633 nm missed the measured one by 4 percentage points in the median, but by 19 to 28 in copper, TiN and AuAl₂, and in an earlier test by 38 in VN."}, "notes": ["The spectrum is that of independent particles, without local fields or spin–orbit coupling. The free electrons' damping isn't calculated, but taken as 0.1 eV. The transitions between bands are smeared by 0.1 eV, and their lifetimes, which would smooth peaks and dips, are left out.", "A reflectance is a flat surface's at normal incidence, and the colour is that of its mirror reflection in daylight. They and ε are means over polarisations. The film is free-standing and has that mean ε, and the sunlight is AM1.5G. The sphere is far smaller than the wavelength, and a value for a range is a mean over photon energy.", "The lowest plasmon is taken as the first energy at which ε₁ rises through zero with an ε₂ under 2, or under 5 if that zero is sharp."], "caution": "The crystal's structure or ground state is in some doubt; see the notes after the results.", "values": {"unscreened_plasma_energy_of_free_electrons_eV": 7.06, "least_unscreened_plasma_energy_over_polarisations_eV": 6.03, "polarisation_of_plasmon_and_onset": "along c", "lowest_plasmon_eV": null, "interband_onset_eV": null, "reflectance_percent": {"450 nm": 46, "550 nm": 57, "633 nm": 68, "650 nm": 69}, "permittivity_at_633_nm": {"ε1": -8.8, "ε2": 8.5}, "interband_ε2": {"0.5 eV": 36, "0.75 eV": 25, "1 eV": 17, "1.25 eV": 13, "1.5 eV": 9.5, "2 eV": 7.8, "3 eV": 8.1, "5 eV": 7.1}, "plasmonic_quality_−ε1/ε2_at_633_nm": 1.0, "colour_CIELAB": {"L*": 81, "a*": 4, "b*": 11, "C*": 12}, "sunlight_absorbed_by_an_opaque_piece_percent": 29, "daylight_through_a_10_nm_film_percent": 43, "width_of_hyperbolic_range_eV": 0.0, "absorption_of_a_small_sphere_in_water_um2_per_um3": {"400 to 700 nm": 27, "700 to 1350 nm": 4.1}, "mean_interband_ε2_from_800_to_2500_nm": 19}, "structure": {"cell": {"a": 3.984, "b": 11.962, "c": 6.921}, "sites": [["Pd", "2a", 0, 0, 0], ["Pd", "4i", 0, 0.3334, 0], ["Pd", "4j", 0, 0.3391, 0.5], ["Cu", "2d", 0, 0, 0.5], ["Zn", "4l", 0, 0.5, 0.2486], ["Zn", "8n", 0, 0.1666, 0.2515]], "relaxed_in": "r²SCAN", "starting_structure": "a calculated one from the Alexandria database"}, "ground_state": {"method": "r²SCAN", "program": "dft", "energy_above_hull_meV_per_atom": 14, "magnetic_order": "none"}, "notes_on_the_results": {"notes": ["The free electrons' plasma energy is 7.06 eV (6.2 along a, 6.0 along b and 8.6 along c). The plasmon is given for light polarised along c, where the crystal conducts best. That polarisation's ε₁ first rises through zero at 7.69 eV, but with an ε₂ of 3.3 that is too damped to count as a plasmon. With such a loss a zero counts only if its width is under a fifth of its energy, and this one's width is 3.90 eV. That polarisation has no plasmon up to 24 eV.", "For light polarised along c, the ε₂ of the transitions between bands is already over 1 at 0.3 eV, the lowest energy that is looked at, so no onset is given.", "At 633 nm, by axis, ε is −6.1 + 11i along a, −6.2 + 10i along b and −14 + 4.4i along c. Depending on the polarisation, it reflects 58% along a, 58% along b and 86% along c, a contrast of 28 points.", "The absorption of a small sphere of it in water has no strong, clear peak between 0.5 and 5 eV, but rises to 66 μm² per μm³ by 5 eV. The sphere's plasmon needs ε₁ near −3.5 and a small ε₂.", "From 3.47 eV to 5.06 eV, ε₁ is negative for one polarisation and positive for another, and that is the widest of several such stretches. But to count as hyperbolic it has to be larger in size than ε₂ in both, and no such range is 0.05 eV wide. Within that stretch it comes nearest at 4.72 eV, where ε is 1.2 + 7.4i along a, 0.94 + 7.4i along b and −1.9 + 6.7i along c.", "The remaining notes are on the crystal's structure and ground state.", "The crystal's relaxation moved far from the starting structure."]}, "run_times": {"this_property": ["r²SCAN single point with independent-particle optics (12 atoms, 384 k-points, 170 bands, k·p interpolation between the k-points): 3.5 min on 4 vCPUs (AMD EPYC)."]}}